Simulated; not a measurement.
{"formula": "ZnFe2(SeO3)4", "space_group": "Pc", "property": "electric field gradients and quadrupole couplings", "method": {"name": "r²SCAN+U (U = 2.5 eV on Fe)", "program": "dft", "known_error": "In our tests on 74 crystals, none a known magnet or with a U, 83 quadrupole couplings lay typically 10% from the measured ones, but small ones can be far off, and in four salts with nearly degenerate d orbitals Fe's Mössbauer splittings were mostly 1.6 to 3 times too large."}, "notes": ["The gradients are for atoms at rest. Vzz is the tensor's principal value of largest size. A coupling is the size of eQVzz/h, for the isotope's tabulated quadrupole moment Q (Stone, IAEA, INDC(NDS)-0833, 2021). A site's number counts its element's sites in the structure's order.", "The gradients are those of the magnetic state, whose order, uneven filling of the orbitals or slight distortion can give a site a gradient or an asymmetry that the structure's symmetry forbids. Where it makes a site's atoms differ, the largest is given. An NQR line leaves out the hyperfine field of that order, which would split it.", "The remaining notes are on the crystal's structure and ground state.", "In our tests on oxides, the gap in r²SCAN with a U missed measured ones by 0.5 eV on average, and was about as often too wide as too narrow.", "r²SCAN+U can choose the wrong magnetic order, or give one to a crystal that really has none."], "caution": "Some of these results are doubtful; see the notes after them.", "structure": {"cell": {"a": 8.223, "b": 8.033, "c": 8.091, "beta": 92.26}, "sites": [["Zn", "2a", 0.0002, 0.0997, -0.0005], ["Fe", "2a", 0.1629, 0.2621, 0.4055], ["Fe", "2a", 0.6539, 0.2367, 0.8989], ["Se", "2a", 0.3408, 0.0685, 0.1081], ["Se", "2a", 0.4835, 0.4419, 0.5748], ["Se", "2a", 0.7485, 0.1798, 0.3203], ["Se", "2a", 0.9722, 0.4026, 0.7066], ["O", "2a", 0.046, 0.4688, 0.3573], ["O", "2a", 0.1431, 0.305, 0.6476], ["O", "2a", 0.175, 0.19, 0.165], ["O", "2a", 0.2235, 0.0169, 0.449], ["O", "2a", 0.3886, 0.3361, 0.4132], ["O", "2a", 0.4436, 0.215, 0.0086], ["O", "2a", 0.5855, 0.2795, 0.667], ["O", "2a", 0.6393, 0.008, 0.3497], ["O", "2a", 0.6405, 0.4711, 0.9713], ["O", "2a", 0.7981, 0.164, 0.1148], ["O", "2a", 0.8945, 0.2477, 0.8301], ["O", "2a", 0.9347, 0.1291, 0.4134]], "relaxed_in": "r²SCAN+U (U = 2.5 eV on Fe)", "starting_structure": "a calculated one from the Materials Project"}, "values": {"sites": {"Zn": {"Vzz_1e21_V_per_m2": 4.04, "asymmetry": 0.36, "Vzz_axis": "at 43° to its shortest bond (to O)", "isotope": "67Zn", "quadrupole_coupling_size_MHz": 11.9, "highest_NQR_line_MHz": 3.49}, "Fe1": {"Vzz_1e21_V_per_m2": 1.02, "asymmetry": 0.72}, "Fe2": {"Vzz_1e21_V_per_m2": 2.66, "asymmetry": 0.8}, "Se1": {"Vzz_1e21_V_per_m2": -34.9, "asymmetry": 0.16}, "Se2": {"Vzz_1e21_V_per_m2": -33.6, "asymmetry": 0.03}, "Se3": {"Vzz_1e21_V_per_m2": -36.8, "asymmetry": 0.09}, "Se4": {"Vzz_1e21_V_per_m2": -35.3, "asymmetry": 0.15}, "O1": {"Vzz_1e21_V_per_m2": 14.2, "asymmetry": 0.18, "isotope": "17O", "quadrupole_coupling_size_MHz": 8.79, "highest_NQR_line_MHz": 2.62}, "O2": {"Vzz_1e21_V_per_m2": 13.7, "asymmetry": 0.23, "isotope": "17O", "quadrupole_coupling_size_MHz": 8.49, "highest_NQR_line_MHz": 2.52}, "O3": {"Vzz_1e21_V_per_m2": 13.3, "asymmetry": 0.63, "isotope": "17O", "quadrupole_coupling_size_MHz": 8.22, "highest_NQR_line_MHz": 2.31}, "O4": {"Vzz_1e21_V_per_m2": 12.9, "asymmetry": 0.33, "isotope": "17O", "quadrupole_coupling_size_MHz": 7.98, "highest_NQR_line_MHz": 2.35}, "O5": {"Vzz_1e21_V_per_m2": 13.6, "asymmetry": 0.23, "isotope": "17O", "quadrupole_coupling_size_MHz": 8.43, "highest_NQR_line_MHz": 2.5}, "O6": {"Vzz_1e21_V_per_m2": 14.0, "asymmetry": 0.16, "isotope": "17O", "quadrupole_coupling_size_MHz": 8.68, "highest_NQR_line_MHz": 2.59}, "O7": {"Vzz_1e21_V_per_m2": 13.6, "asymmetry": 0.16, "isotope": "17O", "quadrupole_coupling_size_MHz": 8.42, "highest_NQR_line_MHz": 2.51}, "O8": {"Vzz_1e21_V_per_m2": 14.5, "asymmetry": 0.19, "isotope": "17O", "quadrupole_coupling_size_MHz": 8.99, "highest_NQR_line_MHz": 2.68}, "O9": {"Vzz_1e21_V_per_m2": 14.0, "asymmetry": 0.12, "isotope": "17O", "quadrupole_coupling_size_MHz": 8.68, "highest_NQR_line_MHz": 2.6}, "O10": {"Vzz_1e21_V_per_m2": 13.3, "asymmetry": 0.57, "isotope": "17O", "quadrupole_coupling_size_MHz": 8.22, "highest_NQR_line_MHz": 2.33}, "O11": {"Vzz_1e21_V_per_m2": 13.4, "asymmetry": 0.54, "isotope": "17O", "quadrupole_coupling_size_MHz": 8.28, "highest_NQR_line_MHz": 2.36}, "O12": {"Vzz_1e21_V_per_m2": 13.5, "asymmetry": 0.46, "isotope": "17O", "quadrupole_coupling_size_MHz": 8.36, "highest_NQR_line_MHz": 2.41}}}, "ground_state": {"method": "r²SCAN+U", "program": "dft", "energy_above_hull_meV_per_atom": 1, "magnetic_order": "antiferromagnetic"}, "notes_on_the_results": {"notes": ["Where the asymmetry is near 1, Vzz's sign and axis say little."]}, "run_times": {"this_property": ["r²SCAN+U single point with electric field gradients (38 atoms, 90 k-points, spin-polarised): 3.2 min on 16 vCPUs (AMD EPYC)."]}}